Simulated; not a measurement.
{"fragment": "Ti(CH3)Cp2", "formula": "TiC11H13", "abbreviations": {"Cp": "cyclopentadienyl, C5H5"}, "face": "C54-TiSi₂(131)", "about": "Part of a network of reactions for the thermal atomic layer deposition of TiSi2 on itself. The slab was cut from the crystal at rev-vdW-DF2's lattice (a = 4.805, b = 8.267, c = 8.541 Å), and is 7.5 Å thick, with its lowest 50% of atoms held and Si and Ti outermost. In rev-vdW-DF2 its surface energy is 10% above that of the lowest face that was tried, (111), at chemical potentials midway between those of the film's equilibria with its two neighbouring solids. In rev-vdW-DF2's tests of this slab with Cl, CO and an adatom, a finer k-mesh than the energies' moved an energy of adsorption by up to 0.01 eV (0.8%), a wider cell (where the site was the same) by 0.008 eV (0.5%), and more held layers by 0.01 eV (0.7%), where the percentages are of those energies' mean size. By rev-vdW-DF2's static energies this ending would take up more Si even at the film's Si-poor limit, so a lone fragment here binds to a face that would probably be partly covered. The film is taken to be this form of the crystal, though it may grow in another, or be amorphous.", "method": "Plane-wave PAW DFT. rev-vdW-DF2 made the structures and vibrations, from starts that learned potentials proposed, and r²SCAN+rVV10, optB88-vdW and RPBE are single points on those structures. optB88-vdW is close kin to rev-vdW-DF2, so their agreement shows little, and RPBE has no dispersion, so it binds large fragments too weakly. A star marks what is adsorbed. Each fragment is alone in its cell on a clean face, where a film that grows is crowded and rough. Energies are electronic, with no zero-point energy unless they say so. The slab is Ti40Si80, with its lowest 60 atoms held, in a cell of 1.84 nm² by 25 Å, with a dipole correction. Its k-mesh is 2×2 shifted for structures and 3×3 for energies, which are extrapolated from a Gaussian smearing of 0.2 eV. Each energy had a search for lower electronic states. rev-vdW-DF2's also tested for a magnet, and the other methods have spin only where it found one. Free molecules and solids were relaxed in rev-vdW-DF2 too, in cells and meshes of their own, and each method has one cutoff for them and the slab. Atoms count as bonded within 1.22 times the sum of their covalent radii plus 0.1 Å, and hollows of different stacking aren't told apart. Wavenumbers are with the slab held still, so by the reduced mass the stretch of a bond to one of its atoms is too low, by up to about half where that atom is much the lighter.", "search": "The learned potential PET-MAD relaxed 112 starts, which were made by docking it at random sites. It then tried 96 changes to the lowest. Another learned potential relaxed 144 more starts. DFT relaxed 4 of the proposed structures.", "known_errors": ["Against 9 binding energies of H, O and small molecules on Ru, Rh and Ir, derived from measurements, the mean absolute error was 0.33 eV (29% of the mean size) in rev-vdW-DF2, 0.49 (43%) in r²SCAN+rVV10, 0.33 (29%) in optB88-vdW and 0.29 (25%) in RPBE. In rev-vdW-DF2, all of them were too strong. RPBE's error is mostly that of NH₃ and two alkanes, which it binds too weakly or not at all. In rev-vdW-DF2, 7 differences between them of over 0.2 eV (0.61 on average) were 25% off, and 100% had the right sign. So rev-vdW-DF2 missed our pass mark (0.2 eV and 25%, with differences under 50% off and 85% right in sign). Trends between faces are barely tested. No measured case had a halogen, a precursor or a large ligand, or was on Mo or a compound.", "In all 26 whole reactions that were checked against tabulated enthalpies (of metal halides, carbonyls and RuO₄), all four methods put the way from the gaseous precursor to the film too far uphill, by a mean 1.6 to 1.9 eV a molecule (47% to 57% of the mean size). Their spread doesn't show this error, and how it's shared among the steps is unknown.", "A random 75 early fragments were searched again, about three times as hard and from another seed. In rev-vdW-DF2 that found a state over 0.1 eV lower (3% of a mean formation energy) in 6 of them, by at most 0.8 eV. The larger ones among them had had about 50 to 65 starts on PET-MAD, where later ones have 112."], "first_starts_that_became_something_else_on_PET-MAD": {"TiCp2* + CH3*": 9, "Ti(cyclo[CCHCHCHCH])(CH3)(Cp)* + H*": 3, "Ti(CH3)(Cp)* + (Cp)*": 1, "TiH(cyclo[CCHCHCHCH])(CH3)(Cp)*": 1}, "formation_energy_eV": {"reaction": "Ti(solid) + 11 CH4(g) → Ti(CH3)Cp2* + 15.5 H2(g)", "rev-vdW-DF2": 8.22, "r²SCAN+rVV10": 9.48, "optB88-vdW": 8.11, "RPBE": 11.82, "range": "3.71 eV, 39% of their mean size (1.37 eV without RPBE)", "signs": "agree"}, "in_rev-vdW-DF2": {"bonded": "Ti to 3 Si and 1 Ti; C to 1 Ti (×6); H to 1 Ti", "bonds_to_the_slab_Å": {"Ti1–Si(s)": [2.64, 2.68, 2.94], "Ti1–Ti(s)": [3.03], "C2–Ti(s)": [2.23], "H5–Ti(s)": [2.04], "C6–Ti(s)": [2.41], "C8–Ti(s)": [2.36], "C10–Ti(s)": [2.41], "C12–Ti(s)": [2.46], "C14–Ti(s)": [2.48]}, "own_bonds_Å": {"Ti1–C2": 2.28, "Ti1–C8": 2.55, "C6–C8": 1.43, "Ti1–H9": 2.07, "C8–C10": 1.44, "C10–C12": 1.41, "C6–C14": 1.41, "C12–C14": 1.42, "Ti1–C16": 2.44, "Ti1–C18": 2.42, "C16–C18": 1.42, "Ti1–C20": 2.41, "C18–C20": 1.42, "Ti1–C22": 2.4, "C20–C22": 1.41, "Ti1–C24": 2.42, "C16–C24": 1.41, "C22–C24": 1.43}, "bader_charge_e": -0.18, "bader_charges_e": {"Ti1": 1.45, "C2": -0.56, "C6": -0.14, "C8": -0.28, "C10": -0.14, "C12": -0.12, "C14": -0.13, "C16": -0.13, "C18": -0.14, "C20": -0.12, "C22": -0.15, "C24": -0.15}, "work_function_eV": {"clean": 4.37, "with_it": 3.84}, "d_band_centre_of_the_bonded_atoms_when_clean_eV": 0.96, "largest_move_of_a_slab_atom_Å": 0.48, "wavenumbers_cm-1": "66 75 88 97 116 123 149 172 185 194 228 257 263 273 282 301 330 358 387 490 581 583 587 591 687 764 785 789 797 803 811 816 829 832 835 880 890 895 907 976 999 1010 1035 1046 1058 1060 1064 1127 1129 1226 1233 1246 1331 1337 1363 1370 1374 1395 1410 1419 1425 1431 2610 2906 2934 2993 3108 3119 3124 3129 3137 3138 3145 3150 3154", "poses_and_their_eV_above_it_on_the_structures_mesh": [["Ti to 3 Si and 1 Ti; C to 1 Ti (×6); H to 1 Ti", 0.0], ["Ti to 2 Si and 2 Ti; C to 1 Ti (×7); H to 1 Ti (×2)", 0.05], ["Ti to 3 Si and 1 Ti; C to 1 Ti (×6); H to 1 Ti", 0.07], ["Ti to 3 Si and 2 Ti; C to 1 Ti (×6); H to 1 Ti", 0.09]], "structure_Å": "Ti1 0.00 0.00 1.86; C2 1.31 -1.84 2.22; H3 1.85 -1.20 2.95; H4 0.82 -2.63 2.81; H5 2.18 -2.34 1.72; C6 2.96 2.20 2.46; H7 3.80 1.50 2.50; C8 1.58 1.86 2.61; H9 1.31 0.94 3.16; C10 0.82 3.08 2.57; H11 -0.25 3.18 2.68; C12 1.73 4.14 2.38; H13 1.45 5.18 2.28; C14 3.04 3.60 2.34; H15 3.95 4.18 2.25; C16 -0.92 0.78 3.98; H17 -0.48 1.63 4.50; C18 -0.54 -0.58 4.15; H19 0.23 -0.95 4.81; C20 -1.37 -1.36 3.30; H21 -1.35 -2.44 3.19; C22 -2.23 -0.49 2.61; H23 -3.02 -0.80 1.93; C24 -1.95 0.84 3.01; H25 -2.48 1.73 2.69; Si(s) 1.84 0.17 -0.42; Si(s) -0.99 -0.74 -0.48; Si(s) -0.97 1.73 0.06; Ti(s) 1.04 -2.19 0.04; Ti(s) 1.80 2.67 0.40"}, "notes_on_the_results": {"doubts": ["It has a ring that lies on the slab, and holds its Ti by only one carbon, so it's well on the way to splitting."]}, "run_times": ["a search for a fragment's poses with the learned potential PET-MAD (145 atoms): 1,961 s on 16 vCPUs (Intel Xeon).", "relaxations with a learned potential, and not DFT (145 atoms): 57 s on one shared H100.", "rev-vdW-DF2 relaxation of a slab, 5 runs (120 to 145 atoms): 102 to 586 s each on 16 vCPUs (AMD EPYC, Intel Xeon).", "rev-vdW-DF2 single point on a slab, with a search for lower electronic states, 4 runs (120 to 145 atoms): 82 to 588 s each on 16 vCPUs (AMD EPYC, Intel Xeon).", "r²SCAN+rVV10 single point on a slab, with a search for lower electronic states, 2 runs (120 to 145 atoms): 370 to 521 s each on 16 vCPUs (AMD EPYC, Intel Xeon).", "optB88-vdW single point on a slab, with a search for lower electronic states, 2 runs (120 to 145 atoms): 146 to 191 s each on 16 vCPUs (AMD EPYC, Intel Xeon).", "RPBE single point on a slab, with a search for lower electronic states, 2 runs (120 to 145 atoms): 67 to 215 s each on 16 vCPUs (AMD EPYC, Intel Xeon).", "rev-vdW-DF2 force constants of an adsorbate by finite differences in the DFT code, 5 runs (145 atoms): 839 to 1,598 s each on 16 vCPUs (AMD EPYC, Intel Xeon)."]}